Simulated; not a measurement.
{"formula": "Hf2Co3Cu4", "space_group": "Fmmm", "property": "relaxed structure and formation energy", "method": {"name": "r²SCAN", "program": "dft", "known_error": "On magnetic metals in our tests, it missed measured formation enthalpies by 0.08 eV per atom and volumes by 2% on average. Its competing phases and elements may have used any of our builds. Put on one zero, their energies agreed within 0.13 meV per atom in nine of ten, but about one magnetic run in fifty ended in another state."}, "notes": ["A learned potential took the relaxation's first steps, and DFT finished it. No distortion of lower symmetry was looked for, except any that an order of spins or orbitals brings, so the crystal may be unstable against one.", "The values with spin–orbit coupling rest on a further run, with no atom moved and the spins started along c. All the others leave it out.", "The hull is built from a list of measured and predicted phases of these elements, in the same method. Most of those were relaxed by a learned potential and then loosely by DFT, which in a few left the potential's cell as it was.", "In our tests the cohesive energies of 22 transition metals missed by 0.4 eV per atom on average, and a compound carries its elements' errors in proportion.", "The states at the Fermi level are averaged over about 0.1 eV.", "A label such as Co1 counts that element's sites, in the structure's order.", "The formation energy is relative to hcp Hf, ferromagnetic fcc Co (lower in r²SCAN than its usual form) and fcc Cu.", "Our list of phases has no other structure of this formula, so none was compared.", "r²SCAN puts the magnetic metals Cr, Fe and Co too low in energy beside many of their compounds, so one that has been made can seem unstable, most of all where that element is among its competing phases. In our tests, the formation energies of CoSb, Co₂P, Zr₂Co, HfCo₂, FeGe, FeSi and Cr₃Si lay about 0.1 to 0.2 eV per atom above measured ones, but those of Pt's alloys with Cr or Fe (CrPt₃, FePt, FePt₃ and Fe₃Pt) lay about as far below.", "r²SCAN can give a metal moments that are too large, or that the real one lacks, and can choose the wrong order."], "caution": "Some of these results are doubtful; see the notes after them.", "structure": {"cell": {"a": 4.651, "b": 8.194, "c": 12.466}, "sites": [["Hf", "8i", 0, 0, 0.3754], ["Co", "4a", 0, 0, 0], ["Co", "8e", 0.25, 0.25, 0], ["Cu", "16m", 0, 0.1615, 0.1745]], "relaxed_in": "r²SCAN", "before_relaxation": {"source": "a guess, made by putting other elements into another crystal's structure, and relaxing or resizing it with learned potentials", "space_group": "Fmmm", "cell": {"a": 4.626, "b": 8.232, "c": 12.416}, "sites": [["Hf", "8i", 0, 0, 0.373], ["Co", "4a", 0, 0, 0], ["Co", "8e", 0.25, 0.25, 0], ["Cu", "16m", 0, 0.1621, 0.1744]]}}, "values": {"formation_energy_eV_per_atom": -0.229, "energy_above_hull_meV_per_atom": 0, "cohesive_energy_eV_per_atom": 4.95, "band_gap_eV": 0.0, "states_at_fermi_level_per_eV_per_atom": 0.53, "unenhanced_sommerfeld_coefficient_mJ_per_K2_per_mol_of_atoms": 1.26, "density_g_per_cm3": 11.02, "volume_Å3_per_atom": 13.2, "magnetic_order": "ferromagnetic", "kind_of_order_is_decided_in_this_method": true, "net_moment_μB_per_formula_unit": 3.56, "formation_energy_with_spin_orbit_eV_per_atom": -0.23, "band_gap_with_spin_orbit_eV": 0.0, "states_at_fermi_level_with_spin_orbit_per_eV_per_atom": 0.53, "dimensions_of_bonding": 3, "is_polar": false, "nearest_neighbours_Å": {"Co–Co": 2.33, "Cu–Cu": 2.38, "Hf–Cu": 2.75}, "neighbours": {"Hf": "8 Cu (4 at 2.75, 2 at 2.83 and 2 at 2.84 Å), 6 Co (2 at 2.80 and 4 at 2.82 Å) and 1 Hf at 3.11 Å", "Co1": "4 Co at 2.36 Å, 4 Cu at 2.55 Å and 4 Hf at 2.80 Å [icosahedron]", "Co2": "4 Co (2 at 2.33 and 2 at 2.36 Å), 4 Cu at 2.57 Å and 4 Hf at 2.82 Å [icosahedron]", "Cu": "6 Cu at 2.38 to 2.99 Å, 3 Co (1 at 2.55 and 2 at 2.57 Å) and 4 Hf (2 at 2.75, 1 at 2.83 and 1 at 2.84 Å)"}, "lowest_mixture_of_other_formulas": [{"formula": "HfCu5", "space_group": "F-43m", "share_of_atoms": 0.533, "formation_energy_eV_per_atom": -0.133, "structure_is_by_analogy": true}, {"formula": "Hf6Co23", "space_group": "Fm-3m", "share_of_atoms": 0.341, "formation_energy_eV_per_atom": -0.211, "structure_is_from": "the Materials Project"}, {"formula": "HfCo", "space_group": "Pm-3m", "share_of_atoms": 0.126, "formation_energy_eV_per_atom": -0.412, "structure_is_from": "the Materials Project"}], "energy_above_that_mixture_meV_per_atom": -34}, "notes_on_the_results": {"notes": ["In a separate calculation of its elastic constants at 0 K, a strain lowered the structure's energy, so it came out mechanically unstable. These values are for it undistorted.", "The relaxed crystal is itself among the listed phases, one built by analogy with a form of Hf₂Co₃Ni₄."]}, "run_times": {"relaxation_and_ground_state": ["The learned potential PET-OMat, first guess at the structure, which DFT may not use (9 atoms): 12 s on 4 vCPUs (AMD EPYC).", "r²SCAN single point, 5 runs (9 atoms): from 15 s (81 k-points, spin-polarised) to 39 s (480 k-points, spin-polarised, light settings) on 4 vCPUs (AMD EPYC), summing to 2.3 min.", "r²SCAN single point, 12 runs (spin-polarised): from 13 s (9 atoms, 768 k-points) to 2.0 min (18 atoms, 240 k-points, light settings) on 16 vCPUs (AMD EPYC), summing to 8.5 min.", "r²SCAN relaxation, 4 runs (spin-polarised): from 26 s (9 atoms, 324 k-points, 6 steps) to 65 s (18 atoms, 384 k-points, 5 steps) on 16 vCPUs (AMD EPYC), summing to 2.6 min.", "r²SCAN single point with band energies (9 atoms, 768 k-points, bands at 344 k-points, spin-polarised): 37 s on 16 vCPUs (AMD EPYC).", "r²SCAN single point with density of states (9 atoms, 192 k-points, 1,536-point k-mesh for the density of states, spin-polarised): 19 s on 16 vCPUs (AMD EPYC).", "r²SCAN+SOC single point with density of states (9 atoms, 192 k-points, 1,536-point k-mesh for the density of states): 47 s on 16 vCPUs (AMD EPYC).", "Together these used 3.6 vCPU-hours."]}}